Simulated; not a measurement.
{"formula": "AgMo6S8", "space_group": "R-3", "property": "vacancy", "of": {"defect": "Ag vacancy", "charge": 0}, "method": {"name": "r²SCAN supercell, relaxed in a fixed cell", "program": "dft", "known_error": "In 25 pure metals the vacancy's energy was 0.3 eV from the measured one on average and up to 1.1 eV off; no alloy or metallic compound was checked, and of magnetic compounds only two oxides, whose O vacancies were 0.3 and 0.9 eV too high."}, "notes": ["It is in a supercell of 60 atoms that repeats every 10.8 Å."], "caution": "Some of these results are doubtful; see the notes after them.", "values": {"formation_energy_with_its_atom_put_in_its_element_eV": 0.29, "the_same_with_no_atom_moved_eV": 0.36, "element_as": "fcc Ag (space group Fm-3m)", "change_of_net_moment_muB": 0.0}, "structure": {"cell": {"a": 9.368, "c": 10.828}, "sites": [["Ag", "3a", 0, 0, 0], ["Mo", "18f", 0.0136, 0.1729, 0.3929], ["S", "6c", 0, 0, 0.2223], ["S", "18f", 0.0192, 0.3821, 0.2514]], "relaxed_in": "r²SCAN", "starting_structure": "a calculated one from the Materials Project"}, "ground_state": {"method": "r²SCAN", "program": "dft", "energy_above_hull_meV_per_atom": 31, "magnetic_order": "none"}, "notes_on_the_results": {"notes": ["Relaxing moves the nearest atoms: 2 S by 0.02 Å inwards.", "A learned potential (PET-OMat) gave DFT its first guess, and found no other low minimum by pushing the atoms around this vacancy.", "The crystal lies above a mixture that has elemental Ag, so Ag's chemical potential in it may be above the element's, which would raise the energy by as much."]}, "run_times": {"this_property": ["The learned potential PET-OMat, relaxations of a supercell with a vacancy (59 atoms, 1 defect position): 26 s on 16 vCPUs (AMD EPYC).", "r²SCAN relaxation in a fixed cell, 2 runs (3×3×3 k-mesh): 31 s (60 atoms, 6 steps) and 55 s (59 atoms, 10 steps) on 16 vCPUs (Intel Xeon).", "r²SCAN single point, 6 runs: from 16 s (15 atoms, 540 k-points) to 93 s (60 atoms, 135 k-points) on 16 vCPUs (Intel Xeon), summing to 4.9 min.", "r²SCAN single point (15 atoms, 108 k-points): 11 s on 4 vCPUs (Intel Xeon).", "Together these used 1.8 vCPU-hours.", "Its runs, timed or not, include those on the perfect crystal, but not any shared ones behind its element's energy."]}}